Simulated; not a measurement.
{"formula": "CaC2S2O6F6", "space_group": "R-3", "property": "band gap", "method": {"name": "HSE06, without phonons or spin–orbit coupling, but for the values that name the coupling", "program": "dft"}, "notes": ["Coordinates of k are in the reciprocal axes of the conventional cell."], "values": {"band_gap_eV": 8.56, "gap_type": "indirect", "valence_top_at": "zone-boundary point k = (0.5, 0, 0.5)", "conduction_bottom_at": "Γ", "least_direct_gap_eV": 8.72, "least_direct_gap_at": "Γ", "band_gap_with_spin_orbit_eV": 8.56}, "structure": {"cell": {"a": 5.236, "c": 31.18}, "sites": [["Ca", "3a", 0, 0, 0], ["C", "6c", 0, 0, 0.2182], ["S", "6c", 0, 0, 0.2773], ["O", "18f", 0.0536, 0.4098, 0.3778], ["F", "18f", 0.0325, 0.254, 0.204]], "relaxed_in": "r²SCAN+rVV10", "starting_structure": "a calculated one from the Materials Cloud three-dimensional crystals database, as copied in the data set Massive Atomic Diversity"}, "ground_state": {"method": "r²SCAN+rVV10", "program": "dft", "energy_above_hull_meV_per_atom": 152, "band_gap_eV": 7.31, "magnetic_order": "none"}, "notes_on_the_results": {"notes": ["Spin–orbit coupling doesn't change the gap in r²SCAN on this structure, and so is taken not to change HSE06's."], "on_the_method": {"known_error": "In our tests on 19 crystals other than halides to which it gave over 6 eV, HSE06 missed the measured gap, mostly an edge of absorption, by 0.65 eV on average, and was usually too narrow."}}, "run_times": {"this_property": ["HSE06 single point with band energies (17 atoms, 25 k-points, bands at 1 k-point): 9 s on 16 vCPUs (AMD EPYC).", "r²SCAN single point (17 atoms, 49 k-points): 5 s on 4 vCPUs (AMD EPYC).", "r²SCAN single point (17 atoms, 196 k-points): 8 s on 16 vCPUs (AMD EPYC).", "r²SCAN single point with band energies (17 atoms, 49 k-points, bands at 47 k-points): 8 s on 16 vCPUs (AMD EPYC).", "r²SCAN single point with band energies (17 atoms, 49 k-points, bands at 10 k-points): 5 s on 4 vCPUs (AMD EPYC).", "r²SCAN+SOC single point with band energies (17 atoms, 49 k-points, with a search for the band edges over many further k-points): 12 s on 16 vCPUs (AMD EPYC).", "Together these used 11 vCPU-minutes.", "Of these, the runs added for a study of the band edges with spin–orbit coupling (methods run: r²SCAN, r²SCAN+SOC) used 8.1 vCPU-minutes.", "A calculation may also rest on runs that weren't added for it."]}}